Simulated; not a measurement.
{"formula": "Mg4Rh5Ga", "space_group": "P4/mmm", "property": "Bader charges", "method": {"name": "r²SCAN, with Bader's analysis of the density", "program": "our DFT code", "known_error": "In our tests on over 100 crystals, our DFT code's and VASP's mean charges of an element differed by 0.01 e in the median, and by about 0.3 e at most, in perchlorates, where our DFT code's match a calculation with all the electrons."}, "notes": ["Sites are numbered by element in the order of the structure's list, and are given only where an element's atoms differ by 0.05 e or more.", "A Bader charge is not an oxidation state: in a salt it's usually smaller, and in an alloy it also counts how the atoms share the space.", "Our own script averages the atoms' charges, and gives any maximum of the density on a bond between two like atoms of a non-metal or metalloid to those atoms.", "Electrons between the atoms, as in an electride, count as an atom's unless the density has a maximum there."], "values": {"mean_charges_e": {"Mg": 1.59, "Rh": -1.39, "Ga": 0.6}, "charges_of_unlike_sites_e": {"Rh1": -1.58, "Rh2": -1.62, "Rh3": -1.06}, "mean_basin_volumes_Å3": {"Mg": 5.1, "Rh": 22.6, "Ga": 11.3}}, "structure": {"cell": {"a": 3.063, "c": 15.418}, "sites": [["Mg", "2g", 0, 0, 0.1011], ["Mg", "2g", 0, 0, 0.3026], ["Rh", "1c", 0.5, 0.5, 0], ["Rh", "2h", 0.5, 0.5, 0.2022], ["Rh", "2h", 0.5, 0.5, 0.408], ["Ga", "1b", 0, 0, 0.5]], "relaxed_in": "r²SCAN", "starting_structure": "a calculated one from the Alexandria database"}, "ground_state": {"method": "r²SCAN", "program": "our DFT code", "energy_above_hull_meV_per_atom": 18, "magnetic_order": "none"}, "run_times": {"this_property": ["Our DFT code, r²SCAN single point with Bader charges (10 atoms, 676 k-points): 20 s on 4 vCPUs (AMD EPYC)."]}}